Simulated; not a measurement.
{"formula": "Na2CaRuO4", "space_group": "Imma", "property": "band gap", "method": {"name": "HSE06, without phonons or spin–orbit coupling", "program": "dft", "known_error": "In our one test on a magnet of a 4d or 5d metal HSE06's gap was about 2 eV wider than the measured one, and in 44 magnetic insulators of 3d metals it missed by 0.7 eV on average."}, "notes": ["Whether the gap is direct is judged in the zone of the magnetic cell, which is twice as large as the crystal's primitive cell and folds its bands.", "The remaining notes are on the crystal's structure and ground state.", "r²SCAN can choose the wrong magnetic order, or give one to a crystal that really has none."], "caution": "The crystal's structure or ground state is in some doubt; see the notes after the results.", "structure": {"cell": {"a": 6.428, "b": 6.54, "c": 9.1}, "sites": [["Na", "4a", 0, 0, 0], ["Na", "4c", 0.25, 0.25, 0.25], ["Ca", "4b", 0, 0, 0.5], ["Ru", "4d", 0.25, 0.25, 0.75], ["O", "8h", 0, 0.0442, 0.7494], ["O", "8i", 0.2447, 0.25, 0.5328]], "relaxed_in": "r²SCAN", "starting_structure": "a calculated one from the Alexandria database"}, "values": {"band_gap_eV": 2.41, "gap_type": "indirect", "least_direct_gap_eV": 2.51}, "ground_state": {"method": "r²SCAN", "program": "dft", "energy_above_hull_meV_per_atom": 25, "band_gap_eV": 0.9, "magnetic_order": "antiferromagnetic"}, "notes_on_the_results": {"notes": ["The remaining notes are on the crystal's structure and ground state.", "The ground state leaves out spin–orbit coupling, which is strong on Ru, and can change or remove the moments, and with them the order and any gap."]}, "run_times": {"this_property": ["HSE06 single point with band energies (32 atoms, 24 k-points, bands at 6 k-points, spin-polarised): 98 s on 16 vCPUs (Intel Xeon)."]}}